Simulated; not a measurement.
{"formula": "Y3Cu4Zn4", "space_group": "Immm", "property": "relaxed structure and formation energy", "method": {"name": "r²SCAN", "program": "dft", "known_error": "On alloys and other crystals with few anions or none in our tests, it missed measured formation enthalpies by 0.05 eV per atom and volumes by 1.5% on average. Its competing phases and elements may have used any of our builds. Put on one zero, their energies agreed within 0.13 meV per atom in nine of ten, but about one magnetic run in fifty ended in another state."}, "notes": ["A learned potential took the relaxation's first steps, and DFT finished it. No distortion of lower symmetry was looked for, except any that an order of spins or orbitals brings, so the crystal may be unstable against one.", "The hull is built from a list of measured and predicted phases of these elements, in the same method. Most of those were relaxed by a learned potential and then loosely by DFT, which in a few left the potential's cell as it was.", "In our tests the cohesive energies of 22 transition metals missed by 0.4 eV per atom on average, and a compound carries its elements' errors in proportion.", "The states at the Fermi level are averaged over about 0.1 eV.", "A label such as Y1 counts that element's sites, in the structure's order.", "The formation energy is relative to hcp Y (ferromagnetic in r²SCAN, unlike the real metal; the moments lower that metal by about 40 meV per Y atom), fcc Cu and hcp Zn.", "Our list of phases has no other structure of this formula, so none was compared."], "values": {"formation_energy_eV_per_atom": -0.29, "energy_above_hull_meV_per_atom": 50, "cohesive_energy_eV_per_atom": 3.36, "band_gap_eV": 0.0, "states_at_fermi_level_per_eV_per_atom": 0.74, "unenhanced_sommerfeld_coefficient_mJ_per_K2_per_mol_of_atoms": 1.74, "density_g_per_cm3": 6.68, "volume_Å3_per_atom": 17.68, "magnetic_order": "none", "dimensions_of_bonding": 3, "is_polar": false, "nearest_neighbours_Å": {"Cu–Zn": 2.51, "Y–Cu": 2.93}, "neighbours": {"Y1": "6 Cu (2 at 2.99 and 4 at 3.02 Å) and 8 Zn at 3.36 Å", "Y2": "6 Cu (2 at 2.93 and 4 at 2.96 Å), 6 Zn (4 at 3.03 and 2 at 3.07 Å) and 1 Y at 3.50 Å", "Cu1": "2 Zn at 2.51 Å, 1 Cu at 2.52 Å and 6 Y (4 at 2.96 and 2 at 3.02 Å)", "Cu2": "6 Zn (4 at 2.51 and 2 at 2.66 Å) and 3 Y (2 at 2.93 and 1 at 2.99 Å)", "Zn": "4 Cu (3 at 2.51 and 1 at 2.66 Å), 3 Zn (1 at 2.64 and 2 at 3.10 Å) and 5 Y (2 at 3.03, 1 at 3.07 and 2 at 3.36 Å)"}, "lowest_mixture_of_other_formulas": [{"formula": "YZn2", "space_group": "Imma", "share_of_atoms": 0.545, "formation_energy_eV_per_atom": -0.453, "structure_is_by_analogy": true}, {"formula": "YCu5", "space_group": "P6/mmm", "share_of_atoms": 0.364, "formation_energy_eV_per_atom": -0.194, "structure_is_from": "the Materials Project"}, {"formula": "YCu2", "space_group": "Imma", "share_of_atoms": 0.091, "formation_energy_eV_per_atom": -0.244, "structure_is_from": "the Materials Project"}], "energy_above_that_mixture_meV_per_atom": 50}, "structure": {"cell": {"a": 4.054, "b": 6.997, "c": 13.712}, "sites": [["Y", "2a", 0, 0, 0], ["Y", "4j", 0.5, 0, 0.3722], ["Cu", "4h", 0, 0.1803, 0.5], ["Cu", "4i", 0, 0, 0.2183], ["Zn", "8l", 0, 0.3113, 0.3296]], "relaxed_in": "r²SCAN", "before_relaxation": {"source": "a calculated one from the Alexandria database", "space_group": "Immm", "cell": {"a": 4.06, "b": 7.115, "c": 13.865}, "sites": [["Y", "2a", 0, 0, 0], ["Y", "4j", 0.5, 0, 0.3734], ["Cu", "4h", 0, 0.1806, 0.5], ["Cu", "4i", 0, 0, 0.219], ["Zn", "8l", 0, 0.3102, 0.3296]]}}, "notes_on_the_results": {"notes": ["No lower state came from starting with parallel or opposed spins."]}, "run_times": {"relaxation_and_ground_state": ["The learned potential PET-MAD, first guess at the structure, which DFT may not use (11 atoms): 10 s on 4 vCPUs (AMD EPYC).", "r²SCAN single point, 10 runs (11 atoms): from 16 s (160 k-points, light settings) to 60 s (160 k-points, spin-polarised, light settings) on 4 vCPUs (Intel Xeon), summing to 6.1 min.", "r²SCAN single point, 3 runs (22 atoms, spin-polarised, light settings): from 29 s (96 k-points) to 59 s (120 k-points) on 16 vCPUs, summing to 2.3 min.", "r²SCAN relaxation, 2 runs (11 atoms): 11 s (192 k-points, 5 steps) and 32 s (480 k-points, 6 steps) on 16 vCPUs (Intel Xeon).", "r²SCAN single point with band energies (11 atoms, 240 k-points, bands at 193 k-points): 20 s on 16 vCPUs (Intel Xeon).", "Together these used 79 vCPU-minutes."]}}